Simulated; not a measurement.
{"formula": "Ba4B11O20F", "space_group": "Cmc2_1", "property": "second-order optical susceptibility", "method": {"name": "r²SCAN perturbation theory to third order, for the electrons at low frequency with the ions held", "program": "The DFT code, with our own scripts for the figures over directions", "known_error": "In our tests on 17 crystals with gaps over 1.5 eV in r²SCAN, a main entry was typically 15% from the one measured with infrared light and at worst 3 times it, in NaNO₂, and small entries were far rougher."}, "notes": ["The response has local fields but no excitons, and keeps r²SCAN's own gap, which is about 5.6 eV on its k-mesh, though a mesh can miss the band edges.", "d is half of χ⁽²⁾, in Voigt's notation with x, y and z along a, b and c. Symmetry, and Kleinman's at low frequency, gives the entries that aren't listed, and all change sign in the inverted crystal.", "A powder's d is Kurtz and Perry's root mean square over orientations, which ignores phase matching. The largest d is a size, without its sign.", "Miller's ratio is the powder's d over the cube of the mean linear susceptibility.", "The remaining notes are on the crystal's structure and ground state.", "The gap in r²SCAN is typically 20 to 30% too narrow, by our tests."], "caution": "Some of these results are doubtful; see the notes after them.", "values": {"powder_d_pm_per_V": 0.59, "largest_d_with_pump_and_harmonic_polarised_alike_pm_per_V": 0.93, "light_polarised_for_that_d": "at θ = 59° from z and φ = 90° from x", "d_pm_per_V": {"d32": -0.9, "d33": 0.67, "d31": 0.09}, "refractive_indices_for_light_polarised": {"along a": 1.634, "along b": 1.645, "along c": 1.631}, "miller_ratio_pm_per_V": 0.125}, "structure": {"cell": {"a": 18.841, "b": 10.727, "c": 8.648}, "sites": [["Ba", "4a", 0, 0.0845, 0], ["Ba", "4a", 0, 0.3283, 0.3689], ["Ba", "8b", 0.1728, 0.2519, 0.7037], ["B", "4a", 0, 0.3279, 0.7795], ["B", "8b", 0.0652, 0.4167, 0.0112], ["B", "8b", 0.148, 0.2536, 0.1033], ["B", "8b", 0.1627, 0.0993, 0.3143], ["B", "8b", 0.1798, 0.032, 0.0493], ["B", "8b", 0.19, 0.4671, 0.0295], ["O", "4a", 0, 0.2421, 0.6663], ["O", "4a", 0, 0.4761, 0.0544], ["O", "8b", 0.063, 0.369, 0.8481], ["O", "8b", 0.08, 0.3129, 0.1144], ["O", "8b", 0.1224, 0.4878, 0.5188], ["O", "8b", 0.1425, 0.1435, 0.0029], ["O", "8b", 0.1535, 0.0794, 0.4688], ["O", "8b", 0.1652, 0.0014, 0.214], ["O", "8b", 0.1713, 0.2185, 0.262], ["O", "8b", 0.203, 0.3409, 0.0395], ["O", "8b", 0.2434, 0.4471, 0.5291], ["F", "4a", 0, 0.0888, 0.2957]], "relaxed_in": "r²SCAN", "starting_structure": "a measured one from the Crystallography Open Database"}, "ground_state": {"method": "r²SCAN", "program": "dft", "energy_above_hull_meV_per_atom": 0, "magnetic_order": "none"}, "notes_on_the_results": {"notes": ["A vibration at Γ is imaginary, at 48i cm⁻¹, so in r²SCAN the crystal would distort, unless zero-point motion or heat holds it. The values are for the structure as it stands."]}, "run_times": {"this_property": ["r²SCAN DFPT Raman tensors and χ⁽²⁾ with their ground state (72 atoms, 2×2×2 k-mesh, 12-point k-mesh for the density and further k-points of its own for the field's response): 2.1 min on 16 vCPUs (AMD EPYC)."]}}